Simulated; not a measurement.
{"series": "Guests put into the same voids of amorphous Ta₇₅Si₂₅, in which only the guest changes", "guest": "K", "host": "amorphous Ta₇₅Si₂₅", "what": "One extra K atom, put in turn into each cell's roomiest void and the roomiest that lies 4.5 Å or more from that, and the lowest way that was found out of the place in which it comes to rest. That can be the site of a host atom, which it has pushed away. These are single hops, often uphill or with neighbours moving too, and not a path across the film.", "method": "Plane-wave PAW DFT in our DFT code, in neutral cells at the host's own lattice, with a Gaussian smearing of 0.1 eV and no vibrational terms. r²SCAN relaxed the atoms to about 0.025 eV/Å, and ran climbing-image elastic bands to 0.06, at the one k-point (¼, ¼, ¼) and without the program's default test that a top has only one unstable direction. Its energies are single points with a search for lower electronic states, on a shifted 2×2×2 mesh, with a smooth cutoff centred on 510 eV, and are extrapolated to no smearing. PBEsol and RPBE have the same structures, scaled to the host's volume in that functional, with no relaxation or search of their own, so a very low barrier can come out negative. They start from r²SCAN's state, or for a foreign guest from V to Ni afresh, with a moment on it.", "search": "The learned potential PET-MAD-S 1.6 let the guest fall, up to six times, to any lower state that it found within 2 Å or behind a barrier under 0.3 eV. It then pulled it in up to 16 directions until it rested in a well 2 Å or more away, and relaxed up to six of those paths. r²SCAN ran up to four of the lowest. From r²SCAN's start, another learned potential then made bands to up to 32 points around the guest, and r²SCAN ran up to three of the lowest. Where r²SCAN met a lower start, both searches proposed again from there, for up to six rounds in all. r²SCAN's lowest band from the last start that moves the guest 1.8 Å or more is given, with any that ends in a well preferred.", "definitions": "The solution energy is the cell's with the guest, less the host's and that of an atom of the guest's element. Where the host relaxed to a lower state once the guest was taken out, that state is the reference (host_settled_by_eV). The barrier is the path's top over its start, and the top over the element is the sum of those two. Any settling of the glass along the path counts in its top and end. An element's reference is its crystal, relaxed in each functional: body-centred cubic K. A rate is (kT/h) exp(−barrier/kT), with that prefactor assumed, for a guest that is already at the start. It ignores the hop back, and so is no rate of diffusion. Neighbours lie within 0.45 Å of the sum of the two covalent radii. Charges and volumes are Bader's, and are null where the program warned of unstable basins at or beside the guest, and for Be, whose charges proved erratic. Moments are Hirshfeld's, and in a host that is otherwise no magnet a small one on the cell alone may be an artefact. atoms_near lists those within 3.6 Å of the guest, by their x, y and z from it in Å. band is at the one k-point, and gives each image's distance of the guest from its start in Å, and its energy in eV. Of the other bands, an unfinished one was usually stopped as too high, so its top is no saddle, and one to no well ends under 0.05 eV below its top. band's_warnings are the program's own codes. estimated_change_at_a_relaxed_volume_eV comes from the pressures and the bulk modulus, and isn't included in any value.", "lab_check": "This missed its check. It rests on three loose measurements of Cu's activation energy, with a mark of 25% on average. The last probably includes the energy of solution, and our mean top over the element is 58% under it. We found no value that we could use for amorphous Ta–N, Ta–Si–N, Ti–Si–N, W–N or a carbide. In 32 scored cases in metallic glasses the same barrier was on average 53% off, and too low in all. So these single hops' barriers and rates shouldn't be taken for those of long-range diffusion. No solution energy was checked.", "known_errors": "Sites differ, so in nitrides and carbides a case's mean solution energy has a standard error of about 0.24 eV (34% of its typical size), and its mean barrier one of 0.23 eV (18%). In other hosts those are 0.16 eV (26%) and 0.18 eV (16%). A missed path leaves a barrier too high, and a missed site leaves a solution energy too high and usually its barrier too low. A settling of the glass that no run exposed counts as binding, and leaves a solution energy too low. The later rounds of the search lowered the first round's top by over 0.1 eV in 161 of 791 voids. In 5% of hops the motion across the top is chiefly the host's, so the barrier of the guest's own step may differ. In 15 cases, a search twice as hard from another seed moved 90 solution energies by a mean of 0.24 eV (31% of their mean size): 22 down and 14 up by over 0.1 eV, and at worst by 2.0. It moved 88 barriers by a mean of 0.29 eV (22% of their mean size): 22 down and 24 up by over 0.1 eV, and at worst by 2.5. It moved those 15 cases' mean barriers by a mean of 0.16 eV (12% of their mean size). Going from the one k-point to the mesh moved 1309 barriers of voids and vacancies by a mean of 0.05 eV (5% of their mean size), and a 3×3×3 mesh then moved 16 voids' barriers by a mean of 0.02 eV (1% of their mean size). VASP's r²SCAN, on the same structures, differed from 23 barriers by a mean of 0.005 eV (0.5% of their mean size). The test of a top's order left 13 voids' barriers unchanged, 12 of them in metallic glasses. Three more, in trial cells of nitrides, gave no comparison, as the repeat found a lower start. No larger cell was tried.", "the_host": {"cells": "3 periodic cells with no surface, chosen from four or five for a low energy and no strong Bragg peak, though so small a cell can be partly ordered or demixed. Learned potentials quenched them from the melt (NEP89, under 1 GPa, at about 4 and 60 K/ps). The learned PET-MAD-S 1.6 annealed each briefly and kept whichever of 770 or more local disturbances, swaps of unlike atoms among them, lowered it, and r²SCAN relaxed it to about zero stress. Such a glass can still settle further, and a deposited film can be more porous, less pure or crystalline.", "atoms_in_a_cell": {"Si": 25, "Ta": 75}, "in_r²SCAN_without_spin": {"density_g_cm3": 13.92, "one_cell's_rough_bulk_modulus_GPa": 210, "states_at_the_Fermi_level_per_eV_and_atom": 0.59, "mean_Bader_charges_e": {"Si": -1.31, "Ta": 0.44}}}, "over_the_voids": {"solution_energy_eV": {"count": 6, "mean": {"r²SCAN": 6.31, "PBEsol": 6.1, "RPBE": 6.38}, "r²SCAN's_range": [5.77, 7.05], "r²SCAN's_standard_error": 0.23, "methods'_agreement_beyond_0.05_eV": {"on_each_member's_sign": {"agree": 6, "disagree": 0}, "on_each_pair's_order": {"agree": 11, "disagree": 2, "too_close_to_tell": 2}}}, "barrier_eV": {"count": 6, "mean": {"r²SCAN": 1.68, "PBEsol": 1.57, "RPBE": 1.64}, "r²SCAN's_range": [0.81, 2.1], "r²SCAN's_standard_error": 0.22, "methods'_agreement_beyond_0.05_eV": {"on_each_member's_sign": {"agree": 6, "disagree": 0}, "on_each_pair's_order": {"agree": 13, "disagree": 1, "too_close_to_tell": 1}}}, "top_over_the_element_eV": {"count": 6, "mean": {"r²SCAN": 7.99, "PBEsol": 7.67, "RPBE": 8.02}, "r²SCAN's_range": [7.66, 8.45], "r²SCAN's_standard_error": 0.13, "methods'_agreement_beyond_0.05_eV": {"on_each_member's_sign": {"agree": 6, "disagree": 0}, "on_each_pair's_order": {"agree": 13, "disagree": 1, "too_close_to_tell": 1}}}}, "voids": [{"cell": 1, "solution_energy_eV": {"r²SCAN": 6.9, "PBEsol": 6.59, "RPBE": 7.01}, "barrier_eV": {"r²SCAN": 0.81, "PBEsol": 0.77, "RPBE": 0.76}, "top_over_the_element_eV": {"r²SCAN": 7.71, "PBEsol": 7.36, "RPBE": 7.77}, "end_over_start_eV": {"r²SCAN": 0.13, "PBEsol": 0.15, "RPBE": 0.07}, "log10_of_the_hop's_rate_per_s": {"100 °C": {"r²SCAN": 2.0, "PBEsol": 2.5, "RPBE": 2.6, "spread": 0.6}, "400 °C": {"r²SCAN": 7.1, "PBEsol": 7.4, "RPBE": 7.4, "spread": 0.3}}, "in_r²SCAN": {"start's_distance_from_the_void_Å": 1.8, "at_the_start": {"neighbours": {"Si": {"count": 3, "shortest_Å": 2.78, "mean_Å": 2.97}, "Ta": {"count": 13, "shortest_Å": 2.57, "mean_Å": 3.33}}, "charge_e": 0.33, "volume_Å³": 13.0, "moment_μB": 0.0, "atoms_near": "Ta -0.12 2.56 0.25; Ta 2.21 -1.11 0.73; Ta -1.09 -1.95 1.40; Ta -0.02 -2.29 -1.32; Si -0.50 1.39 -2.35; Si 2.48 1.60 0.50; Ta -2.82 1.02 -0.75; Si -2.40 -1.79 -0.93; Ta -1.75 0.99 2.52; Ta 1.20 1.46 2.67; Ta 1.29 -0.38 -3.08"}, "host_atoms_displaced_over_1_Å_at_the_start": {"Ta": 1}, "rise_in_the_cell's_pressure_on_insertion_GPa": 2.96, "estimated_change_at_a_relaxed_volume_eV": {"solution_energy": -0.22, "barrier": -0.06}, "at_the_top": {"neighbours": {"Si": {"count": 5, "shortest_Å": 3.14, "mean_Å": 3.4}, "Ta": {"count": 11, "shortest_Å": 2.53, "mean_Å": 3.19}}, "charge_e": 0.36, "volume_Å³": 13.5, "moment_μB": 0.0, "atoms_near": "Ta 0.89 0.62 2.28; Ta -0.76 0.02 -2.43; Ta 2.45 1.11 -0.53; Ta -2.03 -1.92 0.03; Ta -2.64 0.99 1.07; Ta 1.34 -2.65 0.57; Si -0.23 -2.63 -1.71; Si 0.66 2.33 -2.11; Ta 0.28 3.30 0.17; Ta -0.32 -2.12 2.74; Si -3.23 0.04 -1.30; Si 1.87 0.38 -3.01; Si -1.60 0.04 3.20"}, "moving_most_across_the_top": "the guest", "at_the_end": {"neighbours": {"Si": {"count": 3, "shortest_Å": 3.13, "mean_Å": 3.23}, "Ta": {"count": 11, "shortest_Å": 2.55, "mean_Å": 3.11}}, "charge_e": 0.38, "volume_Å³": 13.3, "moment_μB": 0.0}, "jump_Å": 3.58, "neighbours_left_behind": 12, "other_atoms_that_moved_over_1_Å": ["Ta 1.3", "Ta 1.2"], "band": [[0.0, 0.0], [0.1, 0.06], [0.3, 0.13], [1.0, 0.3], [1.4, 0.45], [1.8, 0.59], [2.5, 0.8], [3.0, 0.73], [3.3, 0.53], [3.5, 0.38], [3.6, 0.17]], "other_bands'_tops_eV": ["0.93", "1.06", "1.37", "1.90 (unfinished)"], "moved_with_spin": false, "rise_in_the_cell's_pressure_from_start_to_top_GPa": 0.35}}, {"cell": 1, "took_the_site_of_a_host_atom": "Ta", "solution_energy_eV": {"r²SCAN": 5.89, "PBEsol": 5.71, "RPBE": 5.96}, "barrier_eV": {"r²SCAN": 2.1, "PBEsol": 1.84, "RPBE": 2.01}, "top_over_the_element_eV": {"r²SCAN": 7.99, "PBEsol": 7.56, "RPBE": 7.98}, "end_over_start_eV": {"r²SCAN": 1.66, "PBEsol": 1.49, "RPBE": 1.67}, "log10_of_the_hop's_rate_per_s": {"100 °C": {"r²SCAN": -15.4, "PBEsol": -12.0, "RPBE": -14.3, "spread": 3.4}, "400 °C": {"r²SCAN": -2.5, "PBEsol": -0.7, "RPBE": -1.9, "spread": 1.8}}, "in_r²SCAN": {"start's_distance_from_the_void_Å": 1.9, "at_the_start": {"neighbours": {"Si": {"count": 5, "shortest_Å": 2.74, "mean_Å": 2.88}, "Ta": {"count": 12, "shortest_Å": 2.75, "mean_Å": 3.49}}, "charge_e": 0.49, "volume_Å³": 13.7, "moment_μB": 0.0, "atoms_near": "Si 1.61 -1.37 1.73; Ta -2.51 0.97 -0.55; Ta 2.25 1.26 0.99; Si -2.11 -1.75 0.57; Si 2.35 0.39 -1.67; Si -0.64 2.80 -0.76; Ta -0.42 1.07 -2.77; Si -1.41 1.41 2.27; Ta -0.51 -2.27 -2.24; Ta -1.14 -1.30 2.91; Ta 2.26 -2.30 -1.10"}, "host_atoms_displaced_over_1_Å_at_the_start": {"Ta": 2}, "rise_in_the_cell's_pressure_on_insertion_GPa": 3.69, "estimated_change_at_a_relaxed_volume_eV": {"solution_energy": -0.35, "barrier": 0.09}, "at_the_top": {"neighbours": {"Si": {"count": 3, "shortest_Å": 2.65, "mean_Å": 2.87}, "Ta": {"count": 13, "shortest_Å": 2.5, "mean_Å": 3.38}}, "charge_e": 0.34, "volume_Å³": 12.8, "moment_μB": 0.0, "atoms_near": "Ta -2.47 -0.34 0.23; Ta 2.34 0.80 0.59; Si -1.27 -0.59 -2.25; Si 0.05 2.60 0.81; Ta 0.44 -2.63 -0.74; Ta -0.30 0.82 2.67; Ta 0.74 1.65 -2.37; Ta 1.46 -2.07 1.96; Si 2.76 -1.71 -0.14; Ta 1.92 -0.89 -2.63; Ta -1.42 -2.59 1.78"}, "moving_most_across_the_top": "the guest", "at_the_end": {"neighbours": {"Si": {"count": 4, "shortest_Å": 2.8, "mean_Å": 3.08}, "Ta": {"count": 9, "shortest_Å": 2.53, "mean_Å": 2.95}}, "charge_e": 0.33, "volume_Å³": 12.7, "moment_μB": 0.0}, "jump_Å": 5.03, "neighbours_left_behind": 14, "other_atoms_that_moved_over_1_Å": ["Ta 2.3", "Ta 1.1"], "band": [[0.0, 0.0], [0.6, 0.29], [1.3, 0.67], [1.6, 0.61], [2.1, 0.97], [2.8, 1.79], [3.4, 1.95], [4.2, 2.01], [4.9, 1.84], [5.1, 1.64], [5.0, 1.56]], "other_bands'_tops_eV": ["2.19 (unfinished)", "2.85 (unfinished)"], "moved_with_spin": false, "rise_in_the_cell's_pressure_from_start_to_top_GPa": -0.51}}, {"cell": 2, "took_the_site_of_a_host_atom": "Si", "solution_energy_eV": {"r²SCAN": 6.36, "PBEsol": 6.13, "RPBE": 6.4}, "barrier_eV": {"r²SCAN": 2.09, "PBEsol": 2.13, "RPBE": 2.12}, "top_over_the_element_eV": {"r²SCAN": 8.45, "PBEsol": 8.26, "RPBE": 8.51}, "end_over_start_eV": {"r²SCAN": 0.39, "PBEsol": 0.4, "RPBE": 0.49}, "log10_of_the_hop's_rate_per_s": {"100 °C": {"r²SCAN": -15.3, "PBEsol": -15.9, "RPBE": -15.7, "spread": 0.6}, "400 °C": {"r²SCAN": -2.5, "PBEsol": -2.8, "RPBE": -2.7, "spread": 0.3}}, "in_r²SCAN": {"start's_distance_from_the_void_Å": 1.6, "at_the_start": {"neighbours": {"Si": {"count": 4, "shortest_Å": 2.92, "mean_Å": 3.2}, "Ta": {"count": 10, "shortest_Å": 2.79, "mean_Å": 3.17}}, "charge_e": 0.46, "volume_Å³": 14.1, "moment_μB": 0.0, "atoms_near": "Ta 1.34 0.01 2.45; Ta -1.07 -1.43 -2.14; Ta -1.94 2.07 -0.59; Si -0.23 2.20 1.90; Ta -2.21 -1.97 0.71; Si 2.43 -1.76 -0.55; Ta 0.51 -3.01 0.33; Ta 0.32 1.32 -2.82; Ta 0.89 3.02 -0.38; Ta 3.11 0.85 0.05; Si -0.30 -2.10 2.66; Si -3.15 0.61 1.20"}, "host_atoms_displaced_over_1_Å_at_the_start": {"Si": 1}, "rise_in_the_cell's_pressure_on_insertion_GPa": 3.23, "estimated_change_at_a_relaxed_volume_eV": {"solution_energy": -0.27, "barrier": -0.09}, "at_the_top": {"neighbours": {"Si": {"count": 3, "shortest_Å": 2.87, "mean_Å": 2.9}, "Ta": {"count": 11, "shortest_Å": 2.57, "mean_Å": 3.23}}, "charge_e": 0.4, "volume_Å³": 13.5, "moment_μB": 0.0, "atoms_near": "Ta -0.42 -0.47 -2.49; Ta 2.49 -0.70 0.57; Ta -0.64 2.32 1.14; Ta -2.79 0.22 0.02; Si -1.09 0.29 2.64; Si 0.91 -2.74 0.10; Si 2.19 0.48 -1.88; Ta 0.37 -1.78 2.83; Ta -1.77 2.17 -1.98; Ta 1.97 -2.12 -1.99; Ta 1.41 1.35 2.92; Ta 2.32 2.63 0.29"}, "moving_most_across_the_top": "Si, 2.9 Å from the guest", "at_the_end": {"neighbours": {"Si": {"count": 3, "shortest_Å": 2.83, "mean_Å": 2.89}, "Ta": {"count": 13, "shortest_Å": 2.54, "mean_Å": 3.33}}, "charge_e": 0.4, "volume_Å³": 13.1, "moment_μB": 0.0}, "jump_Å": 3.02, "neighbours_left_behind": 6, "other_atoms_that_moved_over_1_Å": ["Si 2.7", "Ta 2.0", "Ta 1.1"], "band": [[0.0, 0.0], [0.1, 0.15], [0.2, 0.63], [0.7, 1.04], [1.2, 1.41], [1.6, 1.85], [1.9, 2.2], [2.2, 1.96], [2.5, 1.5], [2.8, 0.8], [3.0, 0.46]], "other_bands'_tops_eV": ["2.95 (unfinished)"], "moved_with_spin": false, "rise_in_the_cell's_pressure_from_start_to_top_GPa": 0.5}}, {"cell": 2, "took_the_site_of_a_host_atom": "Ta", "solution_energy_eV": {"r²SCAN": 7.05, "PBEsol": 6.86, "RPBE": 6.98}, "barrier_eV": {"r²SCAN": 1.24, "PBEsol": 1.13, "RPBE": 1.37}, "top_over_the_element_eV": {"r²SCAN": 8.29, "PBEsol": 7.99, "RPBE": 8.35}, "end_over_start_eV": {"r²SCAN": 0.62, "PBEsol": 0.69, "RPBE": 0.73}, "log10_of_the_hop's_rate_per_s": {"100 °C": {"r²SCAN": -3.8, "PBEsol": -2.4, "RPBE": -5.6, "spread": 3.2}, "400 °C": {"r²SCAN": 3.9, "PBEsol": 4.7, "RPBE": 2.9, "spread": 1.8}}, "in_r²SCAN": {"start's_distance_from_the_void_Å": 2.1, "at_the_start": {"neighbours": {"Si": {"count": 4, "shortest_Å": 2.88, "mean_Å": 3.05}, "Ta": {"count": 11, "shortest_Å": 2.7, "mean_Å": 3.32}}, "charge_e": 0.53, "volume_Å³": 14.4, "moment_μB": 0.0, "atoms_near": "Ta 0.11 -0.33 -2.68; Si -0.27 2.81 -0.55; Si 2.23 1.21 1.57; Si -1.24 0.63 2.67; Ta 2.56 -1.60 0.35; Ta -1.57 -1.88 1.89; Ta 1.10 -0.64 2.88; Ta -3.09 1.00 0.68; Si 2.70 0.03 -1.94; Ta -2.48 -2.15 -0.97; Ta -2.02 1.72 -2.20; Ta -0.31 -3.53 -0.46; Ta 0.25 2.85 2.16; Ta 1.61 -2.37 -2.15"}, "host_atoms_displaced_over_1_Å_at_the_start": {"Ta": 3}, "rise_in_the_cell's_pressure_on_insertion_GPa": 4.16, "estimated_change_at_a_relaxed_volume_eV": {"solution_energy": -0.45, "barrier": 0.13}, "at_the_top": {"neighbours": {"Si": {"count": 2, "shortest_Å": 2.86, "mean_Å": 2.92}, "Ta": {"count": 11, "shortest_Å": 2.5, "mean_Å": 3.2}}, "charge_e": 0.34, "volume_Å³": 13.5, "moment_μB": 0.0, "atoms_near": "Ta 0.77 -2.37 0.11; Ta -0.43 -0.55 2.59; Ta -2.40 1.19 0.03; Ta -0.77 0.72 -2.51; Ta 2.04 1.91 -0.22; Si 2.79 -0.63 0.07; Si -0.77 2.18 1.88; Ta 2.24 0.47 -2.57; Ta -2.46 -1.41 -2.02; Ta -0.66 3.39 -0.51"}, "moving_most_across_the_top": "the guest", "at_the_end": {"neighbours": {"Si": {"count": 3, "shortest_Å": 2.83, "mean_Å": 3.05}, "Ta": {"count": 12, "shortest_Å": 2.7, "mean_Å": 3.29}}, "charge_e": 0.43, "volume_Å³": 13.8, "moment_μB": 0.0}, "jump_Å": 2.3, "neighbours_left_behind": 6, "other_atoms_that_moved_over_1_Å": ["Ta 3.1", "Ta 1.2"], "band": [[0.0, 0.0], [0.1, 0.04], [0.3, 0.19], [0.5, 0.35], [0.8, 0.28], [1.2, 0.22], [1.5, 0.58], [1.9, 0.42], [2.2], [2.4, 0.54], [2.3, 0.54]], "band's_warnings": ["neb_end_point"], "other_bands'_tops_eV": ["3.88"], "moved_with_spin": false, "rise_in_the_cell's_pressure_from_start_to_top_GPa": -0.65}}, {"cell": 3, "took_the_site_of_a_host_atom": "Si", "solution_energy_eV": {"r²SCAN": 5.86, "PBEsol": 5.6, "RPBE": 6.07}, "barrier_eV": {"r²SCAN": 1.98, "PBEsol": 2.01, "RPBE": 1.89}, "top_over_the_element_eV": {"r²SCAN": 7.83, "PBEsol": 7.61, "RPBE": 7.96}, "end_over_start_eV": {"r²SCAN": 1.39, "PBEsol": 1.46, "RPBE": 1.26}, "log10_of_the_hop's_rate_per_s": {"100 °C": {"r²SCAN": -13.8, "PBEsol": -14.2, "RPBE": -12.6, "spread": 1.6}, "400 °C": {"r²SCAN": -1.7, "PBEsol": -1.9, "RPBE": -1.0, "spread": 0.9}}, "in_r²SCAN": {"start's_distance_from_the_void_Å": 3.6, "at_the_start": {"neighbours": {"Si": {"count": 3, "shortest_Å": 2.85, "mean_Å": 2.97}, "Ta": {"count": 13, "shortest_Å": 2.64, "mean_Å": 3.33}}, "charge_e": 0.43, "volume_Å³": 13.5, "moment_μB": 0.0, "atoms_near": "Ta -0.68 -2.55 0.04; Ta -2.67 -0.21 -0.20; Si 2.79 -0.24 -0.51; Ta -1.32 2.30 1.07; Si 0.61 -1.70 2.30; Ta 1.99 0.71 2.15; Ta 1.71 2.57 -0.05; Ta 1.68 1.06 -2.40; Si -1.77 -1.32 2.22; Ta -0.84 2.60 -1.79; Ta -0.47 -0.41 -3.21; Ta 1.76 -1.99 -2.39"}, "host_atoms_displaced_over_1_Å_at_the_start": {"Si": 2, "Ta": 2}, "rise_in_the_cell's_pressure_on_insertion_GPa": 2.96, "estimated_change_at_a_relaxed_volume_eV": {"solution_energy": -0.23, "barrier": -0.22}, "at_the_top": {"neighbours": {"Si": {"count": 3, "shortest_Å": 2.85, "mean_Å": 2.98}, "Ta": {"count": 14, "shortest_Å": 2.52, "mean_Å": 3.54}}, "charge_e": 0.51, "volume_Å³": 14.9, "moment_μB": 0.0, "atoms_near": "Ta 2.25 1.13 -0.03; Si -0.44 -2.81 0.25; Si -2.47 -1.43 -0.01; Ta -1.64 0.15 2.38; Ta -1.69 2.41 -0.61; Ta -0.95 -2.05 -2.21; Si 2.33 -0.55 -2.15; Ta -2.66 0.14 -2.14; Ta 1.54 -2.04 2.45; Ta 1.26 2.87 -1.74"}, "moving_most_across_the_top": "the guest", "at_the_end": {"neighbours": {"Si": {"count": 3, "shortest_Å": 2.8, "mean_Å": 2.99}, "Ta": {"count": 13, "shortest_Å": 2.61, "mean_Å": 3.45}}, "charge_e": 0.51, "volume_Å³": 14.7, "moment_μB": 0.0}, "jump_Å": 2.19, "neighbours_left_behind": 5, "other_atoms_that_moved_over_1_Å": ["Si 1.9", "Si 1.4", "Ta 1.2", "Ta 1.1", "Ta 1.0"], "band": [[0.0, 0.0], [0.3, 0.23], [0.5, 0.55], [0.8, 1.19], [1.3, 1.92], [1.7, 2.02], [2.1, 1.96], [2.1, 1.71], [2.1, 1.51], [2.2, 1.63], [2.2, 1.26]], "other_bands'_tops_eV": ["2.17 (unfinished)", "2.44 (unfinished)"], "moved_with_spin": false, "rise_in_the_cell's_pressure_from_start_to_top_GPa": 1.22}}, {"cell": 3, "solution_energy_eV": {"r²SCAN": 5.77, "PBEsol": 5.68, "RPBE": 5.86}, "barrier_eV": {"r²SCAN": 1.89, "PBEsol": 1.53, "RPBE": 1.68}, "top_over_the_element_eV": {"r²SCAN": 7.66, "PBEsol": 7.22, "RPBE": 7.55}, "end_over_start_eV": {"r²SCAN": 1.75, "PBEsol": 1.43, "RPBE": 1.6}, "log10_of_the_hop's_rate_per_s": {"100 °C": {"r²SCAN": -12.6, "PBEsol": -7.8, "RPBE": -9.9, "spread": 4.8}, "400 °C": {"r²SCAN": -1.0, "PBEsol": 1.7, "RPBE": 0.5, "spread": 2.7}}, "in_r²SCAN": {"start's_distance_from_the_void_Å": 3.5, "at_the_start": {"neighbours": {"Si": {"count": 3, "shortest_Å": 2.95, "mean_Å": 3.21}, "Ta": {"count": 13, "shortest_Å": 2.66, "mean_Å": 3.33}}, "charge_e": 0.49, "volume_Å³": 14.3, "moment_μB": 0.0, "atoms_near": "Ta 2.11 -0.17 1.62; Ta -2.65 -0.35 -0.90; Si 0.29 -2.91 -0.39; Ta -1.87 2.42 0.43; Ta -0.46 2.18 -2.19; Ta 2.47 1.80 -0.67; Si -1.01 1.58 2.55; Ta 2.28 -1.55 -1.66; Ta -2.57 -0.52 1.98; Ta -0.91 -2.03 -2.61; Ta -0.50 -2.43 2.42; Si -2.18 -2.77 0.11; Ta 1.28 2.62 2.02"}, "host_atoms_displaced_over_1_Å_at_the_start": {"Si": 3, "Ta": 4}, "rise_in_the_cell's_pressure_on_insertion_GPa": 3.77, "estimated_change_at_a_relaxed_volume_eV": {"solution_energy": -0.37, "barrier": 0.03}, "at_the_top": {"neighbours": {"Si": {"count": 4, "shortest_Å": 2.83, "mean_Å": 3.08}, "Ta": {"count": 12, "shortest_Å": 2.66, "mean_Å": 3.34}}, "charge_e": 0.51, "volume_Å³": 14.2, "moment_μB": 0.0, "atoms_near": "Ta -2.44 -0.12 1.05; Ta 2.73 -0.12 0.18; Si -2.38 -0.42 -1.47; Si 1.85 1.44 -1.77; Ta 0.97 2.86 0.35; Ta -0.30 -1.52 -2.68; Si -0.86 -0.64 2.94; Ta 1.43 0.61 2.83; Ta -1.65 -2.75 -0.35; Si -1.83 2.75 0.88; Ta 2.29 -1.15 -2.29; Ta 1.77 -2.16 2.24"}, "moving_most_across_the_top": "Ta, 3.4 Å from the guest", "at_the_end": {"neighbours": {"Si": {"count": 4, "shortest_Å": 2.77, "mean_Å": 3.02}, "Ta": {"count": 13, "shortest_Å": 2.6, "mean_Å": 3.39}}, "charge_e": 0.47, "volume_Å³": 13.7, "moment_μB": 0.0}, "jump_Å": 2.46, "neighbours_left_behind": 7, "other_atoms_that_moved_over_1_Å": ["Ta 1.6", "Si 1.5", "Ta 1.3", "Si 1.1"], "band": [[0.0, 0.0], [0.1, 0.22], [0.1, 0.15], [0.4, 1.07], [0.7, 1.59], [1.0, 1.54], [1.3, 1.3], [1.9, 1.39], [2.1, 1.71], [2.2, 1.9], [2.5, 1.68]], "moved_with_spin": false, "rise_in_the_cell's_pressure_from_start_to_top_GPa": -0.18}}], "run_times": ["a search for paths on the learned potential PET-MAD-S 1.6 (101 atoms): 4,889 s on 16 vCPUs (Intel Xeon).", "r²SCAN relaxations and elastic bands in our DFT code, for a guest in a void, 7 runs (101 atoms): 54 to 130 s each on one H100.", "searches for saddles and their ends with a learned potential, and not DFT, 6 runs (101 atoms): 5 to 47 s each on one shared H100.", "searches for lower electronic states, and single points in r²SCAN, PBEsol and RPBE, in our DFT code, 7 runs (100 to 101 atoms): 52 to 150 s each on one H100.", "r²SCAN relaxation of an element's crystal in our DFT code (1 atoms): 8 s on 8 vCPUs (AMD EPYC).", "PBEsol relaxation of an element's crystal in our DFT code (1 atoms): 7 s on 8 vCPUs (AMD EPYC).", "RPBE relaxation of an element's crystal in our DFT code (1 atoms): 8 s on 8 vCPUs (AMD EPYC).", "searches for lower electronic states, and single points in r²SCAN, PBEsol and RPBE, in our DFT code, 2 runs (100 atoms): 44 to 47 s each on one H200."]}